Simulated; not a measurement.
{"formula": "Sr2Cu3O5", "space_group": "Cmmm", "property": "barrier to an ion's migration", "of": {"ion": "O", "charge": -2, "mechanism": "vacancy", "path": "the easiest"}, "method": {"name": "HSE06 in a supercell, on paths from nudged elastic bands in the learned potential PET-OMat", "program": "The DFT code, with UPET 0.3.1 and ASE 3.30 for the paths", "known_error": "In our tests on 21 barriers of charged defects in insulators, nearly all of them vacancies, HSE06 missed the measured one by 0.16 eV on average and was too low in 17, where r²SCAN missed by 0.13 eV; none of those tests was on a magnet."}, "notes": ["The barrier is the least energy, above the lowest form of one isolated vacancy, at which the hops that were found join into an endless path. The energy to make the vacancy, its binding to other defects, and zero-point motion are left out.", "The supercell has 80 atoms and repeats every 10.5 Å, with the crystal's lattice held. The vacancy is made by removing O²⁻, against a uniform background charge, so no polaron goes with it. The lattice is r²SCAN's, and HSE06's own could give another barrier. The potential has no notion of charge, so its own energies may be those of another charge.", "The potential's own figures come from structures that the learned potential PET-OMat relaxed and DFT didn't. The potential was trained on PBE, and has no notion of charge.", "HSE06 samples the supercell's whole zone with a mesh of 8 k-points.", "An element's sites are numbered in the order in which the structure lists them.", "The search follows a limited number of forms and hops, and can miss a lower path.", "Fixed settings of the search for hops, unless a run says otherwise: BFGS relaxes the defect's forms to 0.015 eV/Å or for 150 steps, whichever comes first. Each hop is first relaxed halfway along, in up to 5 of the roomiest ways past the atoms in between. Only hops that may bear on a barrier, and a few more, get a band, by one of those ways. Another way gets one only if its middle lies below that band's top, so a lower way can be missed. A band starts with 5 to 9 images between its ends, and has springs of 1 eV/Å² and the improved tangent. FIRE moves it to 0.3 eV/Å or for 25 steps, and then, with its top image climbing and looser limits for the others, to 0.04 eV/Å or for 80 steps. A band that passes a resting place is split there. A top image that hasn't settled is then moved on its own, by BFGS. A hop is given up if its ends relax to other places, if over 0.12 eV/Å is left on its top image, or if an atom jumps over 2.2 Å between images. In a larger cell BFGS relaxes each form and saddle to 0.01 eV/Å or for 110 steps, with a saddle kept from moving along its unstable mode, or along its band if none is found. It counts as lost there if its fastest atom's distance to one of its 4 nearest neighbours changes by over 0.3 Å. Any band still running 120 minutes into the search is stopped, and so is any relaxation at 180 minutes.", "Fixed settings of the denser bands in PET-OMat: up to 12 hops that still have no saddle, and may decide the easiest path or the barrier that was asked for, get such bands from two starts, and keep the lower. Those have 7 to 35 images between their ends, whatever number the run has set, and springs of 5 eV/Å². FIRE moves them whole for up to 250 steps, and only then do their top images climb, by BFGS. They are given up 220 minutes into the search, and in this potential the search's other two limits on time are 180 minutes longer than usual.", "Fixed settings of DFT's correction of a hop: it takes up to 10 quasi-Newton steps, which start from the potential's force constants and move no atom over 0.2 Å. They end once the next is predicted to change the energy by under 0.02 eV, or 0.06 after the last that is allowed, and that change is added. A saddle whose first forces reach 0.15 eV/Å (rms) is also tested by a step off it, if any step is left. HSE06 takes its own such steps after the semilocal functional's, from that one's geometry and force constants wherever it has settled the cell.", "The remaining notes are on the crystal's structure and ground state.", "r²SCAN can choose the wrong magnetic order, or give one to a crystal that really has none."], "caution": "Some of these results are doubtful; see the notes after them.", "values": {"barrier_eV": 1.05, "path_crosses_the_crystal": "along c", "hops_calculated_in_DFT": [{"between": "O2 and O2", "length_Å": 3.47, "direction": "along c", "saddle_above_the_lowest_form_eV": 1.05}, {"between": "O2 and O2", "length_Å": 2.67, "direction": "in the ab plane", "saddle_above_the_lowest_form_eV": 1.62}], "energy_above_the_lowest_form_eV": {"O1": 0.0, "O2": 0.49}, "neighbours_of_the_moving_ion": {"at_the_limiting_saddle": "3 Cu at 2.06 to 2.40 Å, 1 more Cu at 2.45 Å and 1 Sr at 2.48 Å", "nearest_other_atom_there": "Cu at 2.67 Å", "nearest_Cu_there_had_they_not_moved": "2.31 to 2.55 Å", "nearest_Cu_when_it_is_on_its_lattice_site": "3 at 1.89 to 1.96 Å"}, "by_the_learned_potential_alone": {"barrier_without_size_correction_eV": 0.96, "energies_along_the_limiting_hop_without_size_correction_eV": [0.0, 0.14, 0.5, 0.86, 0.96, 0.84, 0.44, 0.12, 0.0], "limiting_hop_bows_by_Å": 0.5}}, "structure": {"cell": {"a": 3.916, "b": 19.346, "c": 3.473}, "sites": [["Sr", "4i", 0, 0.1017, 0], ["Cu", "2c", 0.5, 0, 0.5], ["Cu", "4j", 0, 0.3009, 0.5], ["O", "2d", 0, 0, 0.5], ["O", "4j", 0, 0.203, 0.5], ["O", "4j", 0, 0.3998, 0.5]], "relaxed_in": "r²SCAN", "starting_structure": "a calculated one from the Materials Project"}, "ground_state": {"method": "r²SCAN", "program": "dft", "energy_above_hull_meV_per_atom": 7, "magnetic_order": "antiferromagnetic"}, "notes_on_the_results": {"notes": ["Those differ slightly, which adds to the error of any difference between the runs, and can by itself fail a check.", "As the potential relaxes it in this supercell, without DFT, the vacancy is lowest at O2. It is 0.44 eV higher at O1 and 0.73 eV higher at O3.", "The potential's figures are counted from its own lowest form, which it puts 0.44 eV below the one that is lowest in HSE06.", "The search found no way from O1 onto the endless path that is as low as the path itself, whose forms lie about 0.5 eV or more above that one. That difference is part of the barrier, which therefore suits vacancies that have had time to settle among their forms. One that is already on the path moves more easily.", "The barrier isn't corrected for the strain between the defect and its periodic copies, which is often worth 0.1 eV. The potential's correction, from a cell of 320 atoms (17.1 Å), wasn't applied, since the potential misses HSE06's energy for a form or saddle here by over 0.2 eV. The potential's own barrier is about the same in both cells, at 0.96 and 0.96 eV. By a sum over point charges, the charge's interaction with its copies makes the barrier too high by about 0.7 eV divided by the static permittivity, which wasn't calculated.", "For comparison, r²SCAN by the DFT code puts the limiting saddle 0.95 eV above the same form of the vacancy, in the same supercell, where HSE06 has 1.05.", "The supercell's net moment is 0.0 μB with the vacancy at rest, and 0.0 at the saddle. Each was started from one pattern of spins, and other states of the spins or orbitals, which weren't searched, could shift the barrier.", "On the vacancy as r²SCAN had relaxed it, HSE06 found forces of 0.31 eV/Å (rms), and took 3 steps, which moved atoms by up to 0.05 Å. On the saddle as r²SCAN had relaxed it, HSE06 found forces of 0.30 eV/Å (rms), and took 4 steps, which moved atoms by up to 0.13 Å.", "Of 15 candidate hops, the potential has a finished band for 9. With no correction for the cell's size, it has the limiting hop's top at 0.96 eV. The lowest hops that this calculation left to the potential are one from O1 to O1, of 3.47 Å along c, with its top at 1.43 eV; one from O3 to O3, of 3.47 Å along c, at 1.63 eV; one from O2 to O3, of 2.79 Å in the ab plane, at 1.66 eV. Those with no finished band include one from O2 to O3, of 3.81 Å along b, whose roughly relaxed middle lies at 2.14 eV.", "HSE06's barrier was sought only for the easiest path. In the semilocal functional, the easiest path takes 1.00 eV, and joining hops into one network in all three directions takes 1.56 eV without a size correction, by a calculation that rests partly on structures which only the potential relaxed.", "To the potential this lattice is squeezed, with a mean pressure of 3.8 GPa, which can shift its own values. PET-OMat takes no spins as input, and learned mostly from parallel ones.", "In the supercell the potential has 0.96 eV for the saddle that limits its own easiest path, and on the same structures, with no atom moved, a second potential, MACE-MPA-0, has 0.79 eV.", "The remaining notes are on the crystal's structure and ground state.", "Learned potentials relaxed some other structures of this formula and put them higher, and DFT didn't calculate them, so one may still be lower.", "Without a U, the gap in r²SCAN of a compound with moments on an open d shell can be several times too narrow."]}, "run_times": {"this_property": ["PBEsol+U single point, 2 runs (20 atoms, 16 k-points, spin-polarised): 6 to 8 s each on 4 vCPUs.", "PBEsol+U search for the lowest filling of the orbitals (20 atoms, 16 k-points, spin-polarised, light settings): 10 s on 4 vCPUs (AMD EPYC 9R45).", "HSE06 single point, 2 runs (20 atoms, 12 k-points, spin-polarised): 2.0 to 2.3 min each on 16 vCPUs (AMD EPYC).", "HSE06 single point, 15 runs (79 atoms, 8 k-points, spin-polarised, charged cell): 59 to 86 min each on 32 vCPUs (AMD EPYC), summing to 18 h.", "r²SCAN single point (20 atoms, 12 k-points, spin-polarised): 12 s on 4 vCPUs (AMD EPYC).", "r²SCAN single point, 14 runs (79 atoms, 8 k-points, spin-polarised, charged cell): 60 to 98 s each on 16 vCPUs (AMD EPYC), summing to 19 min.", "The learned potential PET-OMat, relaxations and nudged elastic bands for a vacancy's hops, then single points of the smaller cell in MACE-MPA-0 (79 atoms, at least 9 paths, minima and saddles relaxed again with 319 atoms): 8.2 min on 16 vCPUs (Intel Xeon).", "The learned potential PET-OMat, finite-difference Hessian to precondition DFT's steps, 4 runs (79 atoms): 45 to 74 s each on 4 vCPUs, summing to 3.9 min.", "HSE06 single point, 6 runs (79 atoms, 8 k-points, spin-polarised, charged cell): 5.5 to 7.7 min each on 32 vCPUs (AMD EPYC), summing to 38 min.", "Together these used 602 vCPU-hours."]}}